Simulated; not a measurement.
{"formula": "Hg3HfS2Cl6", "space_group": "P2_1/c", "property": "refractive index and optical absorption", "method": {"name": "r²SCAN+rVV10 by independent particles, moved to HSE06's gap, without excitons, local fields, phonons or spin–orbit coupling", "program": "dft", "known_error": "In our tests on 54 crystals with direct gaps over 1.2 eV, it missed the refractive index measured below the gap by 3% on average, while Abbe numbers were about a quarter too high, and absorption near the edge was often only half the measured."}, "notes": ["Local fields would lower the index and the absorption most for light polarised perpendicular to its layers. In our tests on four layered semiconductors, that index less the one within the layers was 0.2 to 0.6 too high, so a large birefringence may be half the real one, and a small one many times too small or of the wrong sign. If p, d or f levels of Hg form a band edge, spin–orbit coupling mixes them, which can brighten a weak or forbidden transition, though not one that parity forbids, and can shrink the spread between polarisations.", "The remaining notes are on the crystal's structure and ground state.", "The gap of a halide in r²SCAN+rVV10 is typically 25 to 35% too narrow, by our tests."], "structure": {"cell": {"a": 6.52, "b": 7.34, "c": 12.931, "beta": 92.33}, "sites": [["Hg", "2a", 0, 0, 0], ["Hg", "4e", 0.0075, 0.1966, 0.2635], ["Hf", "2d", 0.5, 0, 0.5], ["S", "4e", 0.1639, 0.5433, 0.6689], ["Cl", "4e", 0.1758, 0.6425, 0.9402], ["Cl", "4e", 0.3552, 0.0557, 0.669], ["Cl", "4e", 0.3706, 0.2076, 0.9341]], "relaxed_in": "r²SCAN+rVV10", "starting_structure": "a calculated one from the Materials Cloud three-dimensional crystals database, as copied in the data set Massive Atomic Diversity"}, "values": {"refractive_index_at_long_wavelengths": 2.12, "electronic_permittivity": 4.5, "refractive_index_at_589_nm": 2.2, "refractive_index_at_589_nm_by_polarisation": {"nearly perpendicular to the bc plane": 2.11, "at 8° from c": 2.23, "along b": 2.25}, "birefringence_at_long_wavelengths": 0.117, "birefringence_at_589_nm": 0.134, "abbe_number": 20, "onset_of_direct_absorption_at_1_per_μm_eV": 4.29, "onset_above_band_gap_eV": 0.26, "onset_of_direct_absorption_at_10_per_μm_eV": 4.62, "direct_absorption_at_589_nm_per_μm": 0, "efficiency_of_an_ideal_solar_cell_0.5_μm_thick_by_direct_absorption_percent": 0.0}, "ground_state": {"method": "r²SCAN+rVV10", "program": "dft", "energy_above_hull_meV_per_atom": 0, "magnetic_order": "none"}, "notes_on_the_results": {"notes": ["Every transition is moved up by 0.80 eV, which makes the least direct gap 4.07 eV, as in HSE06. The band gap in HSE06 is 4.04 eV, and without phonons nothing is absorbed between the two.", "The transition across r²SCAN+rVV10's least direct gap, at Γ, is forbidden or nearly so: its Kane energy 2|p|²/m is under 0.01 eV. The first transition at that point whose mean Kane energy is 1 eV or more lies 0.37 eV higher.", "Some polarisation reaches 1 per μm at 4.20 eV, and at 4.34 eV all of them do, a spread of 0.14 eV. The first polarisation lies at 27° from a and the last along b, 90° apart.", "Up to 11 eV, the mean ε₂, smoothed by 0.1 eV, has peaks of 7.5 at 5.4 eV and 4.0 at 8.0 eV.", "The onsets share the error of HSE06's gap. In our tests on crystals other than halides to which it gave 4 to 6 eV, HSE06 missed 14 measured band gaps by 0.4 eV on average, nearly always too narrow, and 28 edges of absorption by as much, either way."]}, "run_times": {"this_property": ["HSE06 single point with band energies (24 atoms, 12 k-points, bands at 9 k-points): 69 s on 16 vCPUs (AMD EPYC).", "r²SCAN+rVV10 single point with independent-particle optics (24 atoms, 36 k-points, 18-point k-mesh for the optics, 262 bands, k·p interpolation between the k-points): 45 s on 16 vCPUs (AMD EPYC).", "r²SCAN+rVV10 single point with independent-particle optics (24 atoms, 36 k-points, 1 k-point for the optics, 59 empty bands): 37 s on 16 vCPUs (AMD EPYC).", "Together these used 40 vCPU-minutes."]}}